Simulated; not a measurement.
{"series": "on bare cubic TaN(100), distorted: Hf(NMe₂)₄ loses one NMe₂ after another, the first as it arrives from the gas", "what_changes": "the number of ligands already lost", "about": "These values are gathered from the members' own records, and the series may have further members that aren't given here. A pair of members is compared in the methods that have both. The methods disagree on it if two put it in opposite orders, each by more than any stated margin, and it's otherwise too close to tell if one is within that margin. Signs are counted likewise. A percentage is null where the mean size is within the margin. Agreement between methods doesn't show that they're right.", "quantities": [{"quantity": "the reaction energy, in eV", "methods_and_checks": [{"for": ["0"], "about": "Plane-wave PAW DFT on slabs in the DFT code, with no zero-point terms. A learned potential proposed the structures, r²SCAN+rVV10 converged them, and any other method is a single point on those. This sort of step missed our check against measurements. Against 10 barriers from the gas to the dissociation of H₂, CH₄ and NH₃ on elemental metals, derived from experiments, r²SCAN+rVV10 was off by 0.34 eV on average (55% of their mean size), and too low in 9. Of 24 differences over 0.3 eV between those cases, r²SCAN+rVV10 had the right sign in 24, and was off by 0.26 eV (35%) on average. Most of the references are for a rigid face, where ours relaxes. That of H₂ on Ru is on the way in from the gas, where ours is a later saddle. No precursor was checked. RPBE has no dispersion term, so can put a state that dispersion binds, as it does a large adsorbed molecule, far too high. The methods' agreement is therefore also counted without it."}, {"for": ["1"], "about": "Plane-wave PAW DFT on slabs in the DFT code, with no zero-point terms. A learned potential proposed the structures, r²SCAN+rVV10 converged them, and any other method is a single point on those. This sort of step hasn't been checked against measurements. Where 17 of our saddles' energies from the gas were set against experiments, mostly for small molecules on silicon and metals, r²SCAN+rVV10 was off by 0.38 eV on average (70% of their mean size), and too low in 16. On the same structures the error was 0.30 eV (55%) in rev-vdW-DF2, 0.28 eV (51%) in RPBE. RPBE has no dispersion term, so can put a state that dispersion binds, as it does a large adsorbed molecule, far too high. The methods' agreement is therefore also counted without it."}], "members": [{"member": "0", "note": "Its own record lists a doubt. The program warned of one of its states in rev-vdW-DF2 and RPBE.", "r²SCAN+rVV10": -4.31, "rev-vdW-DF2": -3.66, "RPBE": -0.24}, {"member": "1", "note": "Its own record lists a doubt. The program warned of one of its states in rev-vdW-DF2 and RPBE.", "r²SCAN+rVV10": 0.76, "rev-vdW-DF2": 0.67, "RPBE": 0.31}], "agreement": {"margin": 0.03, "all methods but RPBE": {"on_each_member's_sign": {"agree": 2, "disagree": 0}, "on_each_pair's_order": {"agree": 1, "disagree": 0}}, "all methods": {"on_each_member's_sign": {"agree": 2, "disagree": 0}, "on_each_pair's_order": {"agree": 1, "disagree": 0}}, "rev-vdW-DF2 against r²SCAN+rVV10": {"on_each_member's_sign": {"agree": 2, "disagree": 0}, "on_each_pair's_order": {"agree": 1, "disagree": 0}, "mean_difference": 0.28, "mean_absolute_difference_as_percent_of_the_mean_size": 14.6, "mean_absolute_difference_in_changes_between_members_as_percent_of_their_mean_size": 14.6}, "RPBE against r²SCAN+rVV10": {"on_each_member's_sign": {"agree": 2, "disagree": 0}, "on_each_pair's_order": {"agree": 1, "disagree": 0}, "mean_difference": 1.81, "mean_absolute_difference_as_percent_of_the_mean_size": 89.2, "mean_absolute_difference_in_changes_between_members_as_percent_of_their_mean_size": 89.2}}}]}